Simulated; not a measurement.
{"formula": "La2MnIr4Ga3", "space_group": "P-4m2", "property": "electric field gradients and quadrupole couplings", "method": {"name": "r²SCAN", "program": "dft", "known_error": "These runs use the DFT code's usual PAW data, as the ground state did."}, "notes": ["The gradients are for atoms at rest. Vzz is the tensor's principal value of largest size. A coupling is the size of eQVzz/h, for the isotope's tabulated quadrupole moment Q (Stone, IAEA, INDC(NDS)-0833, 2021). A site's number counts its element's sites in the structure's order.", "Spin–orbit coupling is left out, which can move the gradients at and beside Ir. In our tests it moved some heavy elements' by next to nothing, and Bi's in Bi₂Se₃ by over half.", "The gradients are those of the magnetic state, whose order, uneven filling of the orbitals or slight distortion can give a site a gradient or an asymmetry that the structure's symmetry forbids. Where it makes a site's atoms differ, the largest is given. An NQR line leaves out the hyperfine field of that order, which would split it.", "The remaining notes are on the crystal's structure and ground state.", "r²SCAN can give a metal moments that are too large, or that the real one lacks, and can choose the wrong order."], "caution": "Some of these results are doubtful; see the notes after them.", "structure": {"cell": {"a": 4.282, "c": 10.321}, "sites": [["La", "2g", 0, 0.5, 0.2611], ["Mn", "1a", 0, 0, 0], ["Ir", "1c", 0.5, 0.5, 0.5], ["Ir", "1d", 0, 0, 0.5], ["Ir", "2g", 0, 0.5, 0.8674], ["Ga", "1b", 0.5, 0.5, 0], ["Ga", "2g", 0, 0.5, 0.6231]], "relaxed_in": "r²SCAN", "starting_structure": "a calculated one from the Alexandria database"}, "values": {"sites": {"La": {"Vzz_1e21_V_per_m2": 0.32, "asymmetry": 0.82, "isotope": "139La", "quadrupole_coupling_size_MHz": 1.62, "highest_NQR_line_MHz": 0.321}, "Mn": {"Vzz_1e21_V_per_m2": 1.22, "asymmetry": 0.0, "isotope": "55Mn", "quadrupole_coupling_size_MHz": 9.72, "highest_NQR_line_MHz": 2.91}, "Ir1": {"Vzz_1e21_V_per_m2": 30.6, "asymmetry": 0.0, "Vzz_axis": "along c", "isotope": "191Ir", "quadrupole_coupling_size_MHz": 603, "highest_NQR_line_MHz": 302}, "Ir2": {"Vzz_1e21_V_per_m2": 28.7, "asymmetry": 0.0, "Vzz_axis": "along c", "isotope": "191Ir", "quadrupole_coupling_size_MHz": 566, "highest_NQR_line_MHz": 283}, "Ir3": {"Vzz_1e21_V_per_m2": -17.2, "asymmetry": 0.34, "Vzz_axis": "along c (towards a neighbouring Ga)", "isotope": "191Ir", "quadrupole_coupling_size_MHz": 338, "highest_NQR_line_MHz": 172}, "Ga1": {"Vzz_1e21_V_per_m2": null}, "Ga2": {"Vzz_1e21_V_per_m2": -2.92, "asymmetry": 0.04, "isotope": "69Ga", "quadrupole_coupling_size_MHz": 12.1, "highest_NQR_line_MHz": 6.04}}}, "ground_state": {"method": "r²SCAN", "program": "dft", "energy_above_hull_meV_per_atom": 0, "magnetic_order": "antiferromagnetic"}, "notes_on_the_results": {"notes": ["In 10²¹ V/m², Vzz comes out as +0.15 (asymmetry 0.00) at Ga1. That isn't given as a value, since it changes much with the k-points.", "By Löwdin's projections in the DFT code, Ir1's d orbitals hold 8.10 electrons, and dxy + dx²−y² − (dxz + dyz)/2 − dz² is −0.16, with z along the axis of Vzz; Ir2's d orbitals hold 8.09 electrons, and dxy + dx²−y² − (dxz + dyz)/2 − dz² is −0.16, with z along the axis of Vzz; Ir3's d orbitals hold 8.22 electrons, and dxy + dx²−y² − (dxz + dyz)/2 − dz² is +0.06, with z along the axis of Vzz. These counts move charge from anions to cations, so they compare only between sites with like neighbours, and to about 0.03 electron. A positive imbalance makes Vzz more positive, but uneven p orbitals, which aren't counted, often outweigh it.", "The gradient at Ir1, Ir2 and Ir3 is less sure than the known error says.", "At La, Mn and Ga2, a coarser mesh of k-points may change the gradient by up to a quarter, or by 0.04 × 10²¹ V/m² where it is small.", "Where the asymmetry is near 1, Vzz's sign and axis say little."]}, "run_times": {"this_property": ["r²SCAN single point with electric field gradients (20 atoms, 512 k-points, spin-polarised): 2.3 min on 16 vCPUs (Intel Xeon).", "r²SCAN single point with electric field gradients on a coarser k-mesh as a check (20 atoms, 256 k-points, spin-polarised): 9.0 min on 4 vCPUs (Intel Xeon).", "r²SCAN single point (20 atoms, 288 k-points, spin-polarised): 1.9 min on 16 vCPUs (AMD EPYC).", "Together these used 1.7 vCPU-hours."]}}